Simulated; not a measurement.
{"formula": "Bi3RuO7", "space_group": "C222_1", "property": "vacancy", "of": {"defect": "O vacancy", "charge": 0}, "method": {"name": "r²SCAN supercell, relaxed in a fixed cell", "program": "dft", "known_error": "In 25 pure metals the vacancy's energy was 0.3 eV from the measured one on average and up to 1.1 eV off, and O's in twelve oxides 0.8 eV and up to 1.9; no alloy or metallic compound was checked, and of magnetic compounds only two oxides, whose O vacancies were 0.3 and 0.9 eV too high."}, "notes": ["Only the neutral defect was calculated, though in a crystal with a gap a charged one may cost less.", "An element's sites are numbered in the order in which the structure lists them.", "The values leave out spin–orbit coupling.", "The remaining notes are on the crystal's structure and ground state.", "The magnetic orders were compared without spin–orbit coupling, which is strong on Ru, and can change which is lowest.", "r²SCAN can choose the wrong magnetic order, or give one to a crystal that really has none."], "caution": "The crystal's structure or ground state is in some doubt; see the notes after the results.", "structure": {"cell": {"a": 7.784, "b": 10.733, "c": 7.5}, "sites": [["Bi", "4a", 0.0438, 0, 0], ["Bi", "8c", 0.2354, 0.2629, 0.7585], ["Ru", "4a", 0.5012, 0, 0], ["O", "4b", 0, 0.1358, 0.25], ["O", "4b", 0, 0.5527, 0.25], ["O", "4b", 0, 0.862, 0.25], ["O", "8c", 0.1684, 0.3715, 0.0389], ["O", "8c", 0.1983, 0.3816, 0.4671]], "relaxed_in": "r²SCAN", "starting_structure": "a calculated one from the Alexandria database"}, "values": {"formation_energy_with_its_atom_put_in_its_element_eV": null, "element_as": null, "change_of_net_moment_muB": null}, "ground_state": {"method": "r²SCAN", "program": "dft", "energy_above_hull_meV_per_atom": 14, "magnetic_order": "antiferromagnetic"}, "notes_on_the_results": {"notes": ["Its energy isn't settled. Of the 49 atoms over 5.4 Å away, it moves 3 by more than the 0.5 Å that is allowed. The largest such move is Bi's 0.82 Å, so the supercell may be too small for it, or the crystal unstable. The crystal itself has a lower form, into which the defect lets it relax. With the atom put back, the supercell of 88 atoms relaxes to 7 meV per atom under the crystal, or 0.62 eV in all. There O has moved furthest, by 0.75 Å, and to within 0.1 Å the space group is P1. In a supercell of 88 atoms that repeats every 10.8 Å, the calculation gave 1.20 eV for the vacancy on O3, against O₂ molecules. That is after 0.24 eV was taken off, by an estimate, for electrons or holes that crowd the bands. The vacancy is set against the supercell relaxed without it, which lies 0.62 eV under the undistorted crystal. The cell's net moment changed by 0.63 μB. A lone vacancy's energy in this crystal may be very different, so nothing here counts as a value. A learned potential (PET-OMat) gave DFT its first guess.", "The remaining notes are on the crystal's structure and ground state.", "The ground state's band edges weren't searched for again with spin–orbit coupling, so its gap with that may be too wide.", "Without a U, the gap in r²SCAN of a compound with moments on an open d shell can be several times too narrow."]}, "run_times": {"this_property": ["The learned potential PET-OMat, relaxations of a supercell with a vacancy (87 atoms, 5 defect positions): 2.4 min on 16 vCPUs (AMD EPYC).", "r²SCAN relaxation in a fixed cell, 10 runs (16 k-points, spin-polarised): from 4.7 min (87 atoms, 8 steps) to 14 min (87 atoms, 22 steps) on 16 vCPUs (AMD EPYC), summing to 74 min.", "r²SCAN single point, 17 runs (spin-polarised): from 14 s (44 atoms, 32 k-points) to 4.4 min (87 atoms, 32 k-points) on 16 vCPUs (AMD EPYC), summing to 39 min.", "Together these used 31 vCPU-hours.", "Its runs, timed or not, include those on the perfect crystal, but not any shared ones behind its element's energy."]}}